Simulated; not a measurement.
{"formula": "CdCoF6", "space_group": "R-3", "property": "band gap and magnetic moments under pressure", "method": {"name": "r²SCAN+U (U = 2.3 eV on Co), from cells of slightly less and more volume with the shape and atoms relaxed, at 0 K", "program": "dft", "known_error": "In our tests of r²SCAN on nine mostly stiff crystals without moments, the gap's dE/d ln V was on average 1.0 eV from the measured one and its dE/dP 7 meV per GPa, though a soft crystal's error per GPa can be many times that, and those tests say nothing of a magnet's slopes."}, "notes": ["The remaining notes are on the crystal's structure and ground state.", "In our tests on five chlorides and bromides, the gap in r²SCAN with a U was up to 1.5 eV too narrow. We have tested no fluoride, whose gap may be several eV too narrow.", "r²SCAN+U can choose the wrong magnetic order, or give one to a crystal that really has none."], "caution": "Some of these results are doubtful; see the notes after them.", "values": {"gap_slope_with_pressure_meV_per_GPa": -36.1, "gap_slope_with_log_volume_eV": 1.17, "least_direct_gap_slope_with_log_volume_eV": 0.99, "log_moment_slope_with_log_volume": 0.18, "hydrostatic_bulk_modulus_GPa": 32.5}, "structure": {"cell": {"a": 5.021, "c": 13.726}, "sites": [["Cd", "3a", 0, 0, 0], ["Co", "3b", 0, 0, 0.5], ["F", "18f", 0.0145, 0.2982, 0.4253]], "relaxed_in": "r²SCAN+U (U = 2.3 eV on Co)", "starting_structure": "a calculated one, made by putting other elements into a structure from the Materials Project or the Crystallography Open Database and relaxing it with the learned potential PET-OMat"}, "ground_state": {"method": "r²SCAN+U", "program": "dft", "energy_above_hull_meV_per_atom": 0, "band_gap_eV": 2.11, "magnetic_order": "antiferromagnetic", "kind_of_order_is_decided_in_this_method": false}, "notes_on_the_results": {"notes": ["With 2% less and more volume (steps of 0.02 in ln V), and the shape and atoms relaxed, in the same magnetic order, the pressure changes by +0.71 and −0.59 GPa, which is a bulk modulus of 32.5 GPa. Each 1% of volume changes a by 0.47% and c by 0.06%.", "The r²SCAN+U gap changes by −24 meV when squeezed and by +23 meV when stretched, so dE/d ln V is 1.17 eV and dE/dP is −36.1 meV per GPa.", "The least direct gap changes by −20 meV when squeezed and by +19 meV when stretched, so its dE/d ln V is 0.99 eV and its dE/dP is −30.5 meV per GPa.", "The integral of the spin density's size, which is 0.16 μB per atom, changes by −0.37% when squeezed and by +0.37% when stretched, so d ln m/d ln V is 0.18.", "A slope of under 1 eV in the volume is within the method's error, so even its sign is unsure.", "The remaining notes are on the crystal's structure and ground state.", "The magnetic order is undecided, since the lowest states are too close to rank with confidence.", "The gap depends on the order: in r²SCAN+U and on the same k-points, another state, with a net moment of 1.0 μB per formula unit, has a gap that is 0.08 eV narrower."]}, "run_times": {"this_property": ["r²SCAN+U relaxation in a fixed cell, 5 runs (16 atoms, 242 k-points, spin-polarised): from 16 s (1 step) to 34 s (4 steps) on 16 vCPUs (Intel Xeon), summing to 2.1 min.", "r²SCAN+U single point with band energies, 3 runs (16 atoms, 242 k-points, bands at 33 k-points, spin-polarised): 13 to 20 s each on 16 vCPUs (Intel Xeon), summing to 49 s.", "Together these used 47 vCPU-minutes."]}}